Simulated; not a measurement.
{"property": "binding energies and charge levels of a defect pair", "host": "In₀.₅Ga₀.₅As, with In and Ga in alternate (001) planes (the real alloy is mostly random)", "formula": "InGaAs2", "space_group": "P-4m2", "defect": "C on a site of As next to Te on a site of As", "symbol": "C_As–Te_As", "method": "The defects' values and the gaps are calculated by DFT, and not measured. The main ones are the hybrid HSE06's, with r²SCAN's beside them where those were obtained. The program is the DFT code, a plane-wave PAW code, at 420 eV, with one mean-value k-point in each supercell. In every functional the cell is held at r²SCAN's lattice, and the host's sites and the distances between them are r²SCAN's. At each charge r²SCAN relaxed many starts in the small cell (sites, bonds made or broken, spins and random moves), and the best of those in the main cell. HSE06 then relaxed the best few at the charges that might be stable, with further starts where a carrier might settle on one atom. In the main cell the lowest states' energies add r²SCAN's change from that k-point to a 2×2×2 mesh. Charged cells have Kumagai and Oba's correction (Phys. Rev. B 89, 195205), by our own code, with the static permittivity. Band edges are the perfect crystal's in the same functional, a hybrid's from a coarse mesh plus r²SCAN's change to a fine one, and they aren't shifted to the measured gap. As a check of the size, r²SCAN's lowest structures were relaxed again in the large cell. There is no spin–orbit coupling, dispersion term or vibrational energy. Each run's spin is collinear and fixed. Open shells with no net spin were tried only on dangling bonds in a covalent crystal, or where some moments had turned over by themselves. Holes on separate anions were mostly tried only with parallel spins, so their net spin is undecided.", "known_error": "Against 60 measured levels of pairs, most of them in Si and none a deep one in an oxide, this method's HSE06 missed by 0.09 eV on average and by at most 0.42, so close levels or spins may be in the wrong order, and 14 of the 60 came out metastable or at or beyond a band's edge. Against 18 measured binding energies HSE06 missed by 0.21 eV on average and by at most 0.74, nearly always binding too strongly. Other functionals' values weren't checked against measurements. Levels in wide-gap oxides and nitrides are probably less sure, since they move with the share of exact exchange. The large cell moved about 95% of r²SCAN's levels and bindings by 0.09 eV or less, though it tends to move a layered host's further. Searching 61 defects again, with three times the random moves, found a lower state in HSE06 for 5 of them, by 0.2 to 0.5 eV, and at 7 of 183 stable charges.", "definitions": "The two parts are nearest neighbours of their kinds of site, and an interstitial lies beside its partner or on an atom beside it. A binding energy is the separate parts' energy less the pair's, so it's positive where they attract. At a fixed charge the parts share it in the cheapest way that their counted states allow, which may leave a hole (h⁺) or an electron (e⁻) to the crystal. At a given Fermi level each has its own stable charge, and electrons come and go at that level. A neutral defect is the lowest of its neutral state and its charged ones with their carriers given to the crystal, at the band's edge or self-trapped. Each charge has the lowest sites, shape and spin that were found for it, so a level may join states on unlike sites. Levels are thermodynamic. Stable charges, structures and unlabelled values are HSE06's. A level at or just beyond an edge is of a localised state, and may lie inside the real gap, above all where HSE06's is too narrow. Another functional's values are for the same charges, from its own valence band, and may lie outside its own gap. They're left out where no such state was obtained in it, or its lowest isn't counted. A state isn't counted if a carrier has over 30% of its weight spread on the far half of the atoms, so shallow, hydrogen-like levels are missing, and such a donor or acceptor shows as charged across the gap. Nor is one in which the host breaks down at an extreme charge, by joining its anions with more holes than the parts bring or by further atoms leaving their sites, though most that have a milder charge's shape do count, as do most pairs with v_O at +2. Such states weren't searched in full. A state's energy is its cell's less the perfect cell's, with its electrons exchanged at the valence band's top and no reservoir for its atoms. Its nearest atoms are in Å from its middle. An atom's moment is the spin in its share of the cell, which can be a neighbour's dangling bond's. A small v is a vacancy.", "notes_with_values_in_HSE06_unless_they_name_another_method": [], "band_gap_eV": {"HSE06": 0.63, "r2SCAN": 0.29}, "binding_energies": {"at_fixed_charge": [{"reaction": "C_As(-1) + Te_As(+1) → C_As–Te_As(0)", "binding_eV": {"HSE06": 0.38, "r2SCAN": 0.37, "r2SCAN_in_the_large_cell": 0.35}}], "by_fermi_level_in_HSE06": [{"fermi_level": "the valence band's top", "reaction": "C_As(-1) + Te_As(+1) → C_As–Te_As(0)", "binding_eV": {"HSE06": 0.38}}, {"fermi_level": "mid-gap", "reaction": "C_As(-1) + Te_As(+1) → C_As–Te_As(0)", "binding_eV": {"HSE06": 0.38}}, {"fermi_level": "the conduction band's bottom", "reaction": "C_As(-1) + Te_As(+1) → C_As–Te_As(0)", "binding_eV": {"HSE06": 0.38}}], "between_neutral_defects_in_HSE06": {"binding_eV": {"HSE06": 1.0}, "with_their_carriers_in_the_crystal": ["C_As(-1)", "Te_As(+1)"]}, "further_apart_in_r2SCAN": {"charge": 0, "about": "Some pairings beyond nearest neighbours, on the nearest pair's kinds of site, each relaxed once at its spin, with no search. A negative energy means that it's bound more strongly.", "pairings": [{"sites_apart_Å": 5.87, "energy_above_the_nearest_pair_eV": {"r2SCAN": 0.14}}, {"sites_apart_Å": 5.92, "energy_above_the_nearest_pair_eV": {"r2SCAN": 0.14}}]}}, "stable_charges_in_HSE06": [0], "charge_transition_levels": [], "parts_alone": {"C_As": {"stable_charges_in_HSE06": [-1], "charge_transition_levels": []}, "Te_As": {"stable_charges_in_HSE06": [1], "charge_transition_levels": []}}, "states": [{"method": "HSE06, with r²SCAN's change to the finer mesh in its energy", "charge": 0, "stable_for_fermi_levels_eV": [0.0, 0.63], "net_spin_μB": 0, "structure": "One C lies on a 4-fold site of As, with 2 Ga at 2.00 to 2.04 Å and 2 In at 2.23 Å. One Te lies on a 4-fold site of As, with 2 Ga at 2.74 to 2.86 Å and 2 In at 2.83 Å. Those two atoms are 4.14 Å apart.", "energy_eV": {"HSE06": 2481.885}, "of_which_Kumagai_Oba_correction_eV": 0, "nearest_atoms": ["C 2.07 0.00 0.00", "Te -2.07 0.00 0.00", "Ga 0.50 0.00 1.25", "Ga 3.77 0.00 1.13", "In 2.03 1.78 -1.35", "In 2.03 -1.78 -1.35", "Ga -4.39 0.00 1.45", "In -2.14 -2.22 -1.75", "In -2.14 2.22 -1.75"], "next_state_found": {"method": "HSE06, with r²SCAN's change to the finer mesh in its energy", "higher_by_eV": {"HSE06": 0.06}, "net_spin_μB": 0, "structure": "One C lies on a 4-fold site of As, with 2 Ga at 2.01 to 2.04 Å and 2 In at 2.23 to 2.24 Å. One Te lies on a 4-fold site of As, with 2 Ga at 2.71 to 2.82 Å and 2 In at 2.83 to 2.85 Å. Those two atoms are 3.99 Å apart."}}], "search": {"charges_tried": [-2, -1, 0, 1, 2], "r2SCAN_relaxations_in_the_small_cell": 269, "r2SCAN_relaxations_in_the_main_cell": 12, "HSE06_relaxations": 2}, "host_crystal": {"lattice": "relaxed in r²SCAN", "primitive_cell_Å": ["4.1527 0.0000 0.0000", "0.0000 4.1527 0.0000", "0.0000 0.0000 5.9236"], "atoms_Å": ["In 0.0000 0.0000 0.0000", "Ga 2.0764 2.0764 2.9618", "As 0.0000 2.0764 1.5987", "As 2.0764 0.0000 4.3249"], "static_permittivity_in_r2SCAN_xx_yy_zz": [13.7, 13.7, 13.3], "supercells": {"small": {"atoms": 64, "nearest_image_Å": 11.7}, "main": {"atoms": 216, "nearest_image_Å": 17.6, "matrix": [[3, -3, 0], [3, 3, 0], [0, 0, 3]], "k_point": [0.23, -0.23, -0.25]}, "large": {"atoms": 408, "nearest_image_Å": 24.2}}}, "run_times": ["search of many r²SCAN relaxations, four at a time, in the small cell, 9 runs (64 atoms): 1,555 to 2,707 s each on 16 vCPUs (AMD EPYC).", "r²SCAN relaxation, in the main cell, 16 runs: 7 to 20 s each on one H100.", "HSE06 band edges, in the primitive cell (4 atoms): 13 s on 32 vCPUs (AMD EPYC).", "r²SCAN band edges, in the primitive cell, 2 runs (4 atoms): 5 to 14 s each on 32 vCPUs (AMD EPYC).", "HSE06 relaxation, in the main cell, 3 runs: 20 to 21 s each on one H100.", "r²SCAN single point, in the main cell on 2×2×2 k-points, 9 runs: 13 s each on one H100.", "r²SCAN single point, in the main cell, 2 runs: 6 s each on one H100.", "r²SCAN relaxation, in the large cell, 2 runs: 15 to 18 s each on one H100."]}